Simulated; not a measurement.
{"formula": "TaMnIrAl", "space_group": "F-43m", "property": "dielectric response", "method": {"name": "r²SCAN perturbation theory, at 0 K", "program": "dft", "known_error": "In our tests against measurements, in r²SCAN, electronic permittivities over 5, in transition metals' compounds, were typically 16% too high (12 crystals), and static ones over 40 were from 6 to 130% too high, the largest worst (8, mostly measured at room temperature)."}, "notes": ["The indices and the reflectance, at normal incidence, hold well below the gap and above the vibrations, and the polarisability is by Clausius and Mossotti's relation.", "The listed frequencies are harmonic, at Γ and transverse, with each degenerate set given once. Stability away from Γ wasn't calculated.", "The static permittivity is for a cell that keeps its shape, so it leaves out any part from a piezoelectric strain.", "The values leave out spin–orbit coupling.", "The remaining notes are on the crystal's structure and ground state.", "In an intermetallic compound, boride, carbide or silicide of a transition metal, the gap in r²SCAN can be too wide as well as too narrow."], "caution": "Some of these results are doubtful; see the notes after them.", "structure": {"cell": {"a": 6.078}, "sites": [["Ta", "4a", 0, 0, 0], ["Mn", "4c", 0.25, 0.25, 0.25], ["Ir", "4d", 0.75, 0.75, 0.75], ["Al", "4b", 0.5, 0.5, 0.5]], "relaxed_in": "r²SCAN", "starting_structure": "a calculated one from the Open Quantum Materials Database"}, "values": {"static_permittivity": 46.7, "electronic_permittivity": 24.0, "ionic_permittivity": 22.7, "refractive_index": 4.9, "principal_refractive_indices": [4.904, 4.904, 4.904], "birefringence": 0.0, "reflectance_below_the_gap": 0.437, "electronic_polarisability_Å3_per_formula_unit": 11.9, "static_permittivity_tensor": [[46.7, 0, 0], [0, 46.7, 0], [0, 0, 46.7]], "electronic_permittivity_tensor": [[24.0, 0, 0], [0, 24.0, 0], [0, 0, 24.0]], "born_charges_e": [{"site": "Ta", "mean": 7.1}, {"site": "Mn", "mean": -5.14}, {"site": "Ir", "mean": -5.11}, {"site": "Al", "mean": 3.14}], "infrared_active_frequencies_cm-1": [174, 258, 319], "permittivity_that_each_adds": [16.1, 1.51, 5.09], "other_optical_frequencies_cm-1": [], "highest_polar_longitudinal_frequency_cm-1": 362}, "ground_state": {"method": "r²SCAN", "program": "dft", "energy_above_hull_meV_per_atom": 0, "magnetic_order": "none"}, "notes_on_the_results": {"notes": ["The k-mesh may be coarse for the vibrations. It wasn't refined further, since a small error in their forces would change the static permittivity by under 4%.", "The least direct gap is only 0.67 eV in r²SCAN, whose gaps are usually too narrow, so the electronic permittivity and the figures that grow with it may be too large. In our tests r²SCAN's ε∞ was 7% above measurement in GaAs, but 29% in Cu₂O, whose band edge has d states.", "Of the 22.7 that the ions add to the mean permittivity, 16.1 comes from the vibration at 174 cm⁻¹ (kinetic energy 57% Ta and 39% Ir) and 5.09 from that at 319 cm⁻¹ (87% Al and 12% Mn). The polar vibrations' mean frequency, weighted by what each adds and taken over inverse squares, is 194 cm⁻¹.", "The lowest optical vibration's kinetic energy is 57% Ta and 39% Ir, and the highest one's 87% Al and 12% Mn.", "With so narrow a gap the electronic permittivity can be far off."]}, "run_times": {"this_property": ["r²SCAN DFPT Γ-point phonons, permittivity and Born charges with their ground state (4 atoms, 9×9×9 k-mesh, further k-points of its own for the field's response): 27 s on 4 vCPUs (AMD EPYC)."]}}